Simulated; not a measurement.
{"formula": "MgCu8In3", "space_group": "P3m1", "property": "orbital make-up of the electronic states", "method": {"name": "r²SCAN, with Löwdin's projections of the states", "program": "our DFT code", "known_error": "In our tests on 61 crystals, our DFT code and VASP agreed within 0.05 eV on a centre and 1 point on a share nine times in ten, but another choice of orbitals often changes a share by 10 to 60% of itself, and typically moves a centre by 0.1 eV, or by 0.3 for an early metal's d and 0.7 for a metal's p."}, "notes": ["Our DFT code projects the states on free atoms' orbitals, made orthogonal by Löwdin's method, and our own script averages over energy, so counts and shares are approximate.", "A shell's centre is the mean energy of the middle 80% of its filled states, over all its element's atoms, and its marks are the means around their 10% and 90% points. Its count includes its share of the bonds, so a formally empty shell has one too.", "Energies are from the Fermi level, and states are counted down to −12 eV, or −17 for In 5s and In 5p. A shell may have gaps between its marks, so its centre is a mean and needn't be a level. Weight in a distant band can pull a mark far out, and the centre too.", "Densities of states are of both spins, and are converged to about 5%, except beside narrow peaks and in dips. Those at the Fermi level are averaged over about 0.1 eV, so beside a steep edge they take in its tail.", "The rest of the states lies in shells that aren't named, such as most elements' outer s, or in no orbital, as between the atoms. Most metals' empty p shells aren't projected on, so their neighbours' counts and shares take in part of that weight.", "These states are calculated without spin–orbit coupling, which would split In 5p."], "values": {"filled_shells": {"Cu 3d": {"electrons_per_atom": 9.8, "centre_eV": -3.1, "lower_mark_eV": -4.3, "upper_mark_eV": -1.9}, "In 5s": {"electrons_per_atom": 1.2, "centre_eV": -6.13, "lower_mark_eV": -9.3, "upper_mark_eV": -1.3}, "In 5p": {"electrons_per_atom": 2.7, "centre_eV": -3.7, "lower_mark_eV": -7.5, "upper_mark_eV": -0.5}}, "states_at_the_fermi_level_per_eV_per_atom": 0.24, "mean_states_per_eV_per_atom_in_ranges_from_the_fermi_level": {"−1.5 to 0 eV": 0.41, "−0.3 to 0 eV": 0.29, "0 to 0.3 eV": 0.17, "0 to 1.5 eV": 0.22}, "shares_at_the_fermi_level_percent": {"In 5p": 40, "Cu 3d": 22, "In 5s": 7, "the rest": 32}, "states_at_the_fermi_level_per_eV_per_atom_of_its_element": {"Cu 3d": 0.078, "In 5s": 0.066, "In 5p": 0.38}}, "structure": {"cell": {"a": 5.037, "c": 7.864}, "sites": [["Mg", "1a", 0, 0, 0], ["Cu", "1b", "1/3", "2/3", 0.0592], ["Cu", "1b", "1/3", "2/3", 0.5589], ["Cu", "3d", 0.1636, 0.8364, 0.3084], ["Cu", "3d", 0.5018, 0.4982, 0.8092], ["In", "1a", 0, 0, 0.6247], ["In", "1c", "2/3", "1/3", 0.1137], ["In", "1c", "2/3", "1/3", 0.4968]], "relaxed_in": "r²SCAN", "starting_structure": "a calculated one from the Alexandria database"}, "ground_state": {"method": "r²SCAN", "program": "our DFT code", "energy_above_hull_meV_per_atom": 7, "magnetic_order": "none"}, "notes_on_the_results": {"notes": ["Within 1.5 eV of the Fermi level the density of states, per eV and atom and averaged over about 0.1 eV, is highest (0.58) at the lower end of that range. Within 1.5 eV of the Fermi level it is lowest (0.15) at +0.20 eV."]}, "run_times": {"this_property": ["Our DFT code, r²SCAN single point with density of states (12 atoms, 320 k-points, 2,025-point k-mesh for the density of states): 96 s on 16 vCPUs (Intel Xeon)."]}}